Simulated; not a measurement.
{"formula": "RbTl2Ni2F7", "space_group": "I4/mmm", "property": "Bader charges", "method": {"name": "r²SCAN+U (U = 2.4 eV on Ni), with Bader's analysis of the density", "program": "our DFT code", "known_error": "In our tests on over 100 crystals, our DFT code's and VASP's mean charges of an element differed by 0.01 e in the median, and by about 0.3 e at most, in perchlorates, where our DFT code's match a calculation with all the electrons."}, "notes": ["A Bader charge is not an oxidation state: in a salt it's usually smaller, and in an alloy it also counts how the atoms share the space.", "Our own script averages the atoms' charges, and gives any maximum of the density on a bond between two like atoms of a non-metal or metalloid to those atoms.", "The values leave out spin–orbit coupling.", "The remaining notes are on the crystal's structure and ground state.", "In our tests on five chlorides and bromides, the gap in r²SCAN with a U was up to 1.5 eV too narrow. We have tested no fluoride, whose gap may be several eV too narrow.", "With spin–orbit coupling a gap in r²SCAN+U is usually too narrow, so it needn't be nearer the real one than the gap without.", "r²SCAN+U can choose the wrong magnetic order, or give one to a crystal that really has none."], "structure": {"cell": {"a": 4.058, "c": 22.233}, "sites": [["Rb", "2a", 0, 0, 0], ["Tl", "4e", 0, 0, 0.1857], ["Ni", "4e", 0, 0, 0.4081], ["F", "2b", 0, 0, 0.5], ["F", "4e", 0, 0, 0.3193], ["F", "8g", 0, 0.5, 0.0924]], "relaxed_in": "r²SCAN+U (U = 2.4 eV on Ni)", "starting_structure": "a calculated one from the Alexandria database"}, "values": {"mean_charges_e": {"Rb": 0.9, "Tl": 0.87, "Ni": 1.49, "F": -0.8}, "mean_basin_volumes_Å3": {"Rb": 20.9, "Tl": 27.6, "Ni": 8.6, "F": 12.8}}, "ground_state": {"method": "r²SCAN+U", "program": "our DFT code", "energy_above_hull_meV_per_atom": 0, "magnetic_order": "antiferromagnetic"}, "run_times": {"this_property": ["Our DFT code, r²SCAN+U single point with Bader charges (24 atoms, 100 k-points, spin-polarised): 30 s on 16 vCPUs (AMD EPYC)."]}}